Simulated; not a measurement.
{"step": "MoCp(CO)2(NO)* → Mo(CO)2(NO)* + (Cp)*", "covered_by": "(Cp)*, 2 in the cell, or 1.1 a nm²", "abbreviations": {"Cp": "cyclopentadienyl, C5H5"}, "face": "Mo(110)", "about": "Part of a network of reactions for the thermal atomic layer deposition of Mo on itself. The slab was cut from the crystal at rev-vdW-DF2's lattice (a = 3.149 Å), and is 6.7 Å thick, with its lowest 50% of atoms held. In rev-vdW-DF2's tests of this slab with Cl, CO and an adatom, a finer k-mesh than the energies' moved an energy of adsorption by up to 0.03 eV (1.5%), a wider cell (where the site was the same) by 0.02 eV (0.8%), and more held layers by 0.02 eV (0.9%), where the percentages are of those energies' mean size. ", "method": "Plane-wave PAW DFT in our DFT code. rev-vdW-DF2 made the structures and vibrations, from starts that learned potentials proposed, and r²SCAN+rVV10, optB88-vdW and RPBE are single points on those structures. optB88-vdW is close kin to rev-vdW-DF2, so their agreement shows little. RPBE has no dispersion, so it binds large fragments too weakly, to the slab and to each other. A star marks what is adsorbed. Energies are electronic, with no zero-point energy unless they say so. PET-MAD ran with D3 dispersion. The slab is Mo100, with its lowest 50 atoms held, in a cell of 1.75 nm² by 25 Å, with a dipole correction. Its k-mesh is 2×2 shifted for structures and 3×3 for energies, which are extrapolated from a Gaussian smearing of 0.2 eV. Each energy had a search for lower electronic states. rev-vdW-DF2's also tested for a magnet, and the other methods have spin only where it found one. In a bond or a structure the slab's atoms are marked (s) and the layer's (l), and z is from the slab's highest atom under the layer alone. Atoms count as bonded within 1.22 times the sum of their covalent radii plus 0.1 Å, and hollows of different stacking aren't told apart. Wavenumbers are with the slab held still, so by the reduced mass the stretch of a bond to one of its atoms is too low, by up to about half where that atom is much the lighter. The layer is held still too, so the stretch of a heavy atom's bond to one of its light atoms can be several times too low. The layer's copies are spectators, and whatever the equation names is added to them. Every structure has that same count, which stay whole on the slab but are arranged anew, and its energy is taken against the layer alone, as its own search arranged it, which needn't be the lowest way. What is added can squeeze the spectators into the rest of a small cell, which can cost more than on a wide face at this coverage. Only a metal atom that is added, bare or in a complex, may bond to spectators, and not if one of its ligands is their like. Any other bond to one counts as another species, and so as another step. Whether such a layer would form, or last at a process's temperature, isn't tested here. Each reactant and product is at its lowest found, in a cell of its own with the whole layer. But MoCp(CO)2(NO)* was sought by landing the free molecule, so a lower form may lie behind a barrier. A path may pass through such a form, and the values still count from the given one.", "the_layer_alone_in_rev-vdW-DF2": {"copies_by_their_bonds": {"C to 1 Mo; C to 2 Mo (×4)": 2}}, "search": "The learned potential PET-MAD began 64 scans, tried tops in 96 further arrangements of the spectators, and refined the lowest. DFT tried 2 of its lowest paths, and a lower one may exist. Moves between sites, of the spectators too, are taken to be faster than the step.", "known_errors": ["Against 15 barriers of small molecules on Ru, Rh, Ir and NiAl, derived from measurements (three are those of functionals that match molecular beams, one of them RPBE), the mean absolute error was 0.41 eV (46% of the mean size) in rev-vdW-DF2, 0.50 (55%) in r²SCAN+rVV10, 0.35 (39%) in optB88-vdW and 0.16 (18%) in RPBE. On average rev-vdW-DF2 put the 7 from the gas 0.56 eV (77%) too low, the 5 splittings on the surface 0.29 eV (31%) too low and the 3 recombinations 0.28 eV (22%) too high. In rev-vdW-DF2, 29 differences between them of over 0.2 eV (0.87 on average) were 58% off, and 86% had the right sign. So rev-vdW-DF2 missed our pass mark (0.2 eV and 25%, with differences under 50% off and 85% right in sign). RPBE met it. Trends between faces are barely tested. No measured case had a halogen, a precursor or a large ligand, or was on Mo or a silicide.", "In all 26 whole reactions that were checked against tabulated enthalpies (of metal halides, carbonyls and RuO₄), all four methods put the way from the gaseous precursor to the film too far uphill, by a mean 1.6 to 1.9 eV a molecule (47% to 57% of the mean size). Their spread doesn't show this error, and how it's shared among the steps is unknown.", "That check is of clean faces. Among spectators only two values were checked, water's binding among O on Ru and CO's barrier to burning among O on Rh (with 0.44 of a layer, against the measured 0.5), and the mean absolute error was 0.18 eV (20% of the mean size) in rev-vdW-DF2, 0.33 (37%) in r²SCAN+rVV10, 0.18 (21%) in optB88-vdW and 0.27 (30%) in RPBE. These are too few for a pass.", "A lower arrangement may exist. A fragment that is no step's reactant has seldom had such a start.", "Of 161 random states and tops on covered faces, a search twice as long from another seed found one lower by over 0.1 eV for 29 (18%), by 1.12 eV at most, and only a higher one for 25. It found one for 1 of the 2 that had none.", "In 14 random cases with no spin in the narrower cells, VASP's r²SCAN+rVV10 gave the saddles' heights over their two ends within 0.008 eV of this program's on average (1.0% of their mean size), and 0.04 eV at worst."], "outcome": "The top is a saddle that was converged on DFT's forces, with a negative curvature along its mode. DFT relaxations from its two sides gave the structures before and after it. Those could stop at 0.05 eV/Å, so either may be a shelf and no true minimum. It's the highest point of a path of several stages, not all of which DFT followed. The reactants are still whole on both sides of this saddle, so it only changes how they're bound. A further search went on from there towards the products, and its top lies 0.21 eV lower in rev-vdW-DF2, though that is no converged saddle.", "top_above_the_reactants_eV": {"covered": {"rev-vdW-DF2": 2.68, "r²SCAN+rVV10": 2.8, "optB88-vdW": 2.67, "RPBE": 2.88, "range": "0.21 eV, 8% of their mean size (0.13 eV without RPBE)"}}, "top_above_the_free_molecule_eV": {"covered": {"rev-vdW-DF2": -3.55, "r²SCAN+rVV10": -4.07, "optB88-vdW": -3.4, "RPBE": -0.53, "range": "3.54 eV, 123% of their mean size (0.67 eV without RPBE)", "signs": "agree"}}, "entrance": "PET-MAD pressed the molecule through the layer onto the slab and lifted it off in several ways, and DFT relaxed only the highest point of the lowest one or two, with the height of its centre held and springs that keep its bonds from stretching far, which can raise it. A point whose layer then moved by over 0.8 Å is passed over, so the easiest way in may be lower. It lay 4.4 Å from the slab, and at -0.33 eV against the free molecule in rev-vdW-DF2. So no clear barrier over the gas was seen, but the potential may hide one further in.", "rates": {"about": "By transition-state theory, at kT/h over the highest in free energy of the top and the two sides, with no tunnelling, diffusion or count of equivalent paths. Where two fragments meet, a constant is per site, and is to be multiplied by both coverages. The adsorbate's atoms vibrate harmonically on a rigid slab, with imaginary modes and those under 50 cm⁻¹ raised to that, which understates the entropy of what is loosely bound. They leave out the layer's own vibrations and the entropy of its arrangements. The products apart have no energy here, so no rise to them is counted.", "°C": [200, 300, 400], "forward": {"rev-vdW-DF2_zero_point_change_to_the_top_eV": -0.14, "rev-vdW-DF2_prefactor_over_the_top_at_300_°C_per_s": "2.4e+13", "log10_rate_constant_per_s": {"rev-vdW-DF2": [-13.8, -8.9, -5.5], "r²SCAN+rVV10": [-15.0, -10.0, -6.4], "optB88-vdW": [-13.6, -8.8, -5.4], "RPBE": [-15.8, -10.7, -7.0], "range": [2.2, 1.9, 1.6], "range_without_RPBE": [1.4, 1.2, 1.0]}}, "from_the_gas": {"about": "Of an ideal gas that is trapped at every collision, and then either leaves or takes this step, on 15 sites a nm². It assumes a free way to where the path begins, which may be a ready hole in the layer, so the real chance may be orders of magnitude lower.", "collisions_per_site_and_s_at_10_Pa": [5100.0, 4700.0, 4300.0], "log10_chance_per_collision_if_the_way_in_is_free": {"rev-vdW-DF2": [0.0, 0.0, 0.0], "r²SCAN+rVV10": [0.0, 0.0, 0.0], "optB88-vdW": [0.0, 0.0, 0.0], "RPBE": [-0.4, -1.3, -2.1], "range": [0.4, 1.3, 2.1], "range_without_RPBE": [0.0, 0.0, 0.0]}}}, "in_rev-vdW-DF2": {"apart": {"MoCp(CO)2(NO)*": "Mo to 3 Mo; C to 3 Mo (×2); O to 2 Mo (×2); O to 1 Mo; N to 3 Mo"}, "along_the_path": {"before": {"eV_against_the_top_on_the_structures_mesh": -0.17, "parting_Mo1–C4_Å": 2.33, "bonded": "Mo to 3 Mo; C to 1 Mo (×2); H to 1 Mo; C to 4 Mo (×2); O to 2 Mo; N to 2 Mo; O to 1 Mo"}, "top": {"eV_against_the_top_on_the_structures_mesh": 0.0, "parting_Mo1–C4_Å": 2.45, "bonded": "Mo to 3 Mo; C to 1 Mo (×2); C to 3 Mo (×2); O to 2 Mo; N to 3 Mo; O to 1 Mo"}, "after": {"eV_against_the_top_on_the_structures_mesh": -0.36, "parting_Mo1–C4_Å": 2.42, "bonded": "Mo to 3 Mo; C to 3 Mo (×3); H to 1 Mo; C to 1 Mo (×2); O to 2 Mo; N to 2 Mo; O to 1 Mo"}}, "at_the_top": {"bonds_to_the_slab_Å": {"Mo1–Mo(s)": [2.73, 2.76, 2.78], "C2–Mo(s)": [2.69], "C10–Mo(s)": [2.62], "C12–Mo(s)": [2.12, 2.22, 2.39], "O13–Mo(s)": [2.15, 2.33], "C14–Mo(s)": [2.07, 2.31, 2.33], "N16–Mo(s)": [2.07, 2.18, 2.37], "O17–Mo(s)": [2.08]}, "own_bonds_Å": {"Mo1–C4": 2.45, "C2–C4": 1.46, "C4–C6": 1.42, "C6–C8": 1.4, "C2–C10": 1.43, "C8–C10": 1.41, "Mo1–C12": 2.02, "C12–O13": 1.36, "Mo1–C14": 2.19, "Mo1–O15": 1.99, "C14–O15": 1.35, "Mo1–N16": 2.0, "N16–O17": 1.4}, "bader_charge_e": -3.15, "bader_charges_e": {"Mo1": 1.31, "C2": -0.16, "C4": -0.2, "C6": -0.05, "C8": 0.01, "C10": -0.16, "C12": -0.27, "O13": -1.07, "C14": -0.25, "O15": -1.04, "N16": -0.76, "O17": -0.63}, "work_function_eV": {"the_layer_alone": 4.06, "with_it": 4.03}, "wavenumbers_cm-1": "90i 49 88 104 114 120 152 163 175 187 212 229 246 294 299 320 347 357 396 411 469 474 538 559 578 619 703 715 741 768 812 838 850 863 982 991 1031 1053 1056 1072 1088 1213 1289 1336 1399 1409 2808 2938 3059 3101 3135", "to_the_nearest_spectators_Å": ["O17–H(l) 2.39", "Mo1–H(l) 3.73"], "structure_Å": "Mo1 0.00 0.00 2.17; C2 2.72 1.72 2.45; H3 2.79 2.80 2.21; C4 1.73 1.23 3.40; H5 0.98 1.89 3.85; C6 2.32 0.10 4.04; H7 1.85 -0.49 4.83; C8 3.58 -0.15 3.48; H9 4.24 -0.98 3.72; C10 3.85 0.85 2.52; H11 4.86 1.11 2.13; C12 -0.12 1.83 1.31; O13 -0.41 3.11 1.68; C14 -1.84 -0.88 1.39; O15 -1.78 -0.72 2.72; N16 1.43 -1.18 1.41; O17 2.39 -2.03 1.97; Mo(s) -0.16 -1.79 0.05; Mo(s) -1.23 0.74 -0.15; Mo(s) 1.69 0.79 0.14; Mo(s) 4.42 0.69 -0.03; Mo(s) 0.74 3.28 -0.13; Mo(s) -2.01 3.34 0.00; Mo(s) -2.91 -1.87 -0.08; Mo(s) 2.65 -1.93 -0.09; H(l) 4.10 -3.63 2.41; H(l) -0.43 -3.69 2.49"}}, "notes": ["On the clean face, the reactants are still whole on both sides of the saddle, so it only changes how they're bound."], "doubts": ["Some of these results are doubtful; see the notes after them."], "notes_on_the_results": {"doubts": ["On PET-MAD 12 of 56 starts of MoCp(CO)2(NO)* broke up, so it may split where it reaches the slab, as most of those starts put it in a ready hole in the layer. Its state is only the lowest that stayed whole."]}, "run_times": ["a search for a fragment's layers with the learned potential PET-MAD (190 atoms): 2,971 s on 16 vCPUs (AMD EPYC).", "anneals by molecular dynamics, and relaxations with a learned potential, and not DFT (120 atoms): 97 s on one shared H100.", "relaxations with a learned potential, and not DFT (120 atoms): 1 s on one shared H100.", "rev-vdW-DF2 relaxation of a slab in our DFT code, 4 runs (120 atoms): 166 to 228 s each on 16 vCPUs (AMD EPYC).", "rev-vdW-DF2 single point on a slab in our DFT code, with a search for lower electronic states, 2 runs (120 atoms): 59 to 611 s each on 16 vCPUs (AMD EPYC).", "a search for a fragment's poses with the learned potential PET-MAD (117 atoms): 1,291 s on 16 vCPUs (AMD EPYC).", "a search for a step's saddles with the learned potential PET-MAD, 3 runs (117 to 137 atoms): 3,010 to 5,416 s each on 16 vCPUs (AMD EPYC, Intel Xeon).", "a search for a fragment's poses among spectators with the learned potential PET-MAD (137 atoms): 2,029 s on 16 vCPUs (AMD EPYC).", "rev-vdW-DF2 search for a saddle and its ends in our DFT code, with the learned potential PET-MAD choosing the steps, 2 runs (137 atoms): 3,801 to 15,636 s each on 16 vCPUs (AMD EPYC, Intel Xeon).", "r²SCAN+rVV10 single point on a slab in our DFT code, with a search for lower electronic states, 2 runs (120 to 137 atoms): 259 to 753 s each on 16 vCPUs (AMD EPYC, Intel Xeon).", "optB88-vdW single point on a slab in our DFT code, with a search for lower electronic states, 2 runs (120 to 137 atoms): 110 to 144 s each on 16 vCPUs (AMD EPYC).", "RPBE single point on a slab in our DFT code, with a search for lower electronic states, 2 runs (120 to 137 atoms): 79 to 119 s each on 16 vCPUs (AMD EPYC).", "a run of our DFT code that needed more memory (137 atoms): 424 s on 16 vCPUs (AMD EPYC).", "rev-vdW-DF2 single point on a slab in our DFT code, with a search for lower electronic states (137 atoms): 521 s on 32 vCPUs (AMD EPYC).", "rev-vdW-DF2 force constants of an adsorbate by finite differences in our DFT code, 3 runs (137 atoms): 1,230 to 2,857 s each on 16 vCPUs (AMD EPYC, Intel Xeon)."]}